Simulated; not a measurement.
{"formula": "C8H10O8P2U", "space_group": "P2_1/c", "property": "band gap", "method": {"name": "HSE06, without phonons or spin–orbit coupling, but for the values that name the coupling", "program": "dft"}, "notes": ["The change that spin–orbit coupling makes to the gap is from HSE06 made self-consistent with it.", "Coordinates of k are in the reciprocal axes of the conventional cell."], "caution": "The crystal's structure or ground state is in some doubt; see the notes after the results.", "values": {"band_gap_eV": 3.04, "gap_type": "direct", "valence_top_at": "zone-boundary point k = (0.5, 0, 0)", "conduction_bottom_at": "zone-boundary point k = (0.5, 0, 0)", "least_direct_gap_eV": 3.04, "band_gap_with_spin_orbit_eV": 2.91, "least_direct_gap_with_spin_orbit_eV": 2.91}, "structure": {"cell": {"a": 10.985, "b": 6.29, "c": 8.98, "beta": 95.02}, "sites": [["U", "2a", 0, 0, 0], ["H", "4e", 0.1569, 0.0524, 0.475], ["H", "4e", 0.3127, 0.1547, 0.8698], ["H", "4e", 0.3453, 0.6615, 0.1669], ["H", "4e", 0.4045, 0.6032, 0.7504], ["H", "4e", 0.4342, 0.1373, 0.5605], ["C", "4e", 0.358, 0.7481, 0.2727], ["C", "4e", 0.3947, 0.0859, 0.9265], ["C", "4e", 0.4301, 0.62, 0.391], ["C", "4e", 0.4638, 0.2037, 0.0341], ["P", "4e", 0.2065, 0.6821, 0.8132], ["O", "4e", 0.0488, 0.23, 0.4746], ["O", "4e", 0.1336, 0.6165, 0.3375], ["O", "4e", 0.1495, 0.5411, 0.6883], ["O", "4e", 0.2247, 0.5489, 0.962]], "relaxed_in": "r²SCAN+rVV10", "starting_structure": "a measured one from the Crystallography Open Database"}, "ground_state": {"method": "r²SCAN+rVV10", "program": "dft", "energy_above_hull_meV_per_atom": 112, "band_gap_eV": 1.68, "band_gap_with_spin_orbit_eV": 1.58, "magnetic_order": "none"}, "notes_on_the_results": {"notes": ["The conduction bands are as low at Γ, to within 0.01 eV.", "A uranyl group also absorbs light from about 2.5 eV (Skrodzki et al., 2018, Sci. Rep. 8, 11629), by an excitation within the group, which a band gap leaves out.", "The remaining notes are on the crystal's structure and ground state.", "Its volume ends 5% smaller than in the measured structure from which it began."]}, "run_times": {"this_property": ["HSE06 single point with band energies (58 atoms, 18 k-points, bands at 6 k-points): 6.1 min on 32 vCPUs (AMD EPYC).", "HSE06 single point with band energies (58 atoms, 8 k-points, bands at 1 k-point): 2.6 min on 16 vCPUs (AMD EPYC).", "HSE06+SOC single point with band energies (58 atoms, 8 k-points, bands at 1 k-point): 66 min on 8 vCPUs (AMD EPYC).", "Together these used 13 vCPU-hours."]}}